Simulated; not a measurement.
{"property": "binding of a point defect to a dislocation", "host": "Si", "host_structure": "diamond-cubic", "dislocation": "perfect 60° dislocation", "burgers_vector": "1/2⟨110⟩, 3.85 Å long", "line": "⟨110⟩", "glide_plane": "{111}", "form": "glide set, with a 5/7 ring and its core atoms paired along the line (rings as seen along the line)", "defect": "interstitial Ni", "series": ["Interstitials at the perfect 60° dislocation (glide set) in Si, by defect", "Interstitial Ni at the dislocations of Si, by dislocation", "Interstitial Ni at the perfect 60° dislocation (glide set) in diamond-cubic elements, by host"], "definition": "The defect's energy in the perfect crystal less that at its best place found at the core, each over the same cell without it, so that a positive value means attraction. The defect is defined by the atoms added and removed, and may take any shape. The main value has the Fermi level at the middle of each method's own gap, and on each side the charge that HSE06 makes stable there, among those found. The cores' own bands keep their filling.", "cell": "A periodic cell of 576 atoms, 15.4 Å long along the line, has two straight dislocations of opposite sign. Each lies 18 Å from the nearest other, and the cell was strained to cancel its mean stress, except along the line. They were begun undissociated, and the cell is too small for widely split partials. One dislocation takes the defect.", "method": "Plane-wave PAW DFT in our DFT code, at 0 K, with no vibrations or spin–orbit coupling. Every run has a cutoff of 330 eV (the middle of its fade, and below the program's default for many elements) and Gaussian smearing of 0.01 eV. r²SCAN relaxed the structures, at its own lattice. The values in HSE06 and a dielectric-dependent r²SCAN hybrid (8.5% exact exchange, which is 1/ε∞ in r²SCAN) are single points on those. Each supercell's energy follows our DFT code's search for lower electronic states, magnetic ones included. The reference is a perfect supercell of 576 atoms with the same length along the line. Forces are under 0.02 eV/Å, at the k-point (¼, ¼, ¼). Charged cells have Kumagai and Oba's correction, with r²SCAN's static permittivity (a mean of 11.7), and the two cells are aligned by the potential at the atoms farthest from the cores. A charge counts only where our own test finds its carriers bound to the defect, and not spread through the cell or along a core. A carrier that only a hybrid's own relaxation would trap is missed.", "search": "At the core the learned potential PET-OMat made 96 relaxations, from unlike hollows and other places and from random leaps. At each charge of the main search another learned potential relaxed 76 starts. In 48 more in all, the interstitial had changed places with a near atom. DFT relaxed 9 structures: the lowest of those, and at other charges its own lowest. The perfect crystal was searched likewise, with 4 in DFT.", "known_errors": "This kind of calculation missed its small check against measurements. In Si, r²SCAN binds neutral O 44% and neutral B 90% more strongly than measured, and neutral Au 53% more weakly, though measurements average over sites. A weaker check of sites, mostly against images of nitride alloys, passed with 9 of 10: in eight cases in GaN, AlN and diamond (four from one experiment) r²SCAN puts the solute on the observed side of the core, as its size alone would, and in GaN it picks the dislocation that gathers more Al, but not the one that gathers more Mg. Binding energies in other hosts, and the charge levels, are unchecked. In 15 repeats, a cell with 1.8 times the atoms changed r²SCAN's binding by 0.025 eV (3%) on average, and by up to 0.08 eV (20%) for a charged dopant in GaAs. In 5, a longer line changed it by 0.016 eV (1%) on average. In 29 random cases, two searches from different seeds, one twice as wide and neither with exchanges of atoms, gave main values within 0.05 eV in 25. For a vacancy and an interstitial in SiC they differed by 0.6 and 0.7 eV (19 and 66%). In 6 cases the energy at some charge differed by over 0.1 eV, so the other charges and the levels are less sure. On 67 bindings in 14 semiconductors, r²SCAN in VASP differed by 0.024 eV (2%) on average, and at most by 0.18 eV (43%), for Cu in InP. That leaves out five in which VASP ended in another spin state, and those in which it gave no value. In 58 tests of r²SCAN, PBEsol and RPBE on small cells, these settings gave forces within 0.5% of those at 600 eV with the default cores.", "doubts": ["Some of these results are doubtful; see the notes after them."], "charge": {"at_the_core": 0, "in_the_perfect_crystal": 0}, "binding_energy_eV": {"r²SCAN": 0.48, "HSE06": 0.4, "dielectric-dependent r²SCAN hybrid": 0.45}, "agreement": "All find attraction. They span 0.08 eV, or 18% of their mean size.", "by_charge": {"+2": {"r²SCAN at the core": "leaves holes in a band", "r²SCAN in the perfect crystal": "leaves holes in a band"}, "+1": {"r²SCAN at the core": "leaves holes in a band", "r²SCAN in the perfect crystal": "not calculated"}, "0": {"r²SCAN at the core": "7 Si at 2.25–2.69 Å, 0.0 μB", "r²SCAN in the perfect crystal": "6 Si at 2.29–2.36 Å, 0.0 μB", "binding_eV": {"r²SCAN": 0.48, "HSE06": 0.4}}, "−2": {"r²SCAN at the core": "leaves electrons in a band", "r²SCAN in the perfect crystal": "not calculated"}}, "charge_levels": {"about": "Transitions between the charges that count, in eV above the perfect crystal's valence edge, so with no shallow, hydrogen-like ones. HSE06 has only the charges that r²SCAN makes stable, or nearly so, in or near its gap, at the core or in the crystal. The core's are given only within the window in which the clean core stays neutral, as judged by the clean array's bands and by opening a bond to trap two carriers.", "r²SCAN": {"crystal's_gap": 0.77, "in_the_perfect_crystal": "none found", "window": [0.21, 0.34], "at_the_core": "none found", "binding_eV_with_the_Fermi_level_at_the_window's_ends": [0.48, 0.48]}, "HSE06": {"crystal's_gap": 1.15, "in_the_perfect_crystal": "none found", "window": [0.23, 0.73], "at_the_core": "none found", "binding_eV_with_the_Fermi_level_at_the_window's_ends": [0.4, 0.4]}}, "by_place": {"about": "r²SCAN's binding at each unlike place that it relaxed, with the charge 0 there and in the perfect crystal.", "columns": ["x from the core's middle (Å)", "y", "the clean site's volume (% over the crystal's)", "nearest atoms", "binding (eV)"], "rows": [[3.6, 0.2, 1.5, "7 Si at 2.25–2.69 Å", 0.48], [0.6, -1.3, 3.6, "6 Si at 2.28–2.43 Å", 0.45], [-2.0, 1.3, -1.6, "6 Si at 2.23–2.39 Å", 0.42], [2.9, 0.2, -1.4, "5 Si at 2.29–2.56 Å", 0.41], [4.0, -2.9, 4.7, "7 Si at 2.30–2.57 Å", 0.35], [3.1, 1.8, -3.8, "8 Si at 2.32–2.62 Å", 0.31]]}, "structures_in_r²SCAN": {"about": "Of the main states. Atoms are given in Å from the guest, with z along the line, and at the core y normal to {111}. The crystal's nearest neighbours are 2.36 Å apart. An interstitial's clean site is the six nearest atoms of the clean cell. A Löwdin charge depends on its basis, and suits only a comparison of the two places.", "clean_core": {"period_ang": 7.7, "in_7.70_ang_of_line": {"rings_of_3_4_5_or_7_atoms": {"5": 5, "7": 6}, "atoms_without_their_four_usual_neighbours": {}}, "shortest_and_longest_bonds_ang": {"Si–Si": [2.28, 2.54]}, "least_and_greatest_bond_angle_deg": [91, 138]}, "at_the_core": {"ang_from_the_core's_middle": 3.6, "side": "level with its middle", "clean_site's_Voronoi_volume_percent_over_the_crystal's": 1.5, "electron's_potential_energy_at_the_clean_site_over_the_far_atoms'_eV": -0.07, "nearest_atoms": "7 Si at 2.25–2.69 Å", "host_atoms_that_moved_over_0.3_bonds": 0, "Lowdin_charge_e": 0.55, "moment_added_to_the_cell_muB": 0.0, "atoms": ["Ni 0.00 0.00 0.00", "Si -2.25 0.09 -0.12", "Si 1.25 -0.06 1.91", "Si -1.24 -0.91 1.75", "Si 1.31 -0.12 -1.94", "Si -1.02 -0.93 -1.97", "Si 2.29 -0.98 0.00", "Si -1.39 2.28 0.34", "Si 0.80 3.04 0.23", "Si 1.81 2.21 -1.73", "Si 1.80 2.24 2.14", "Si 1.77 -3.31 -0.10", "Si -1.73 -3.24 1.75", "Si -0.57 -4.06 -0.16", "Si -1.80 0.09 3.78", "Si -1.68 -3.22 -2.09"]}, "in_the_perfect_crystal": {"nearest_atoms": "6 Si at 2.29–2.36 Å", "host_atoms_that_moved_over_0.3_bonds": 0, "Lowdin_charge_e": 0.51, "moment_added_to_the_cell_muB": 0.0, "relaxation_volume_from_the_cell's_pressure_ang3": 4.3, "atoms": ["Ni 0.00 0.00 0.00", "Si -0.86 2.12 0.00", "Si 0.28 -1.11 1.98", "Si 0.28 -1.11 -1.98", "Si 1.42 -1.88 0.00", "Si 0.30 1.30 1.94", "Si 0.30 1.30 -1.94", "Si -3.03 -1.07 0.00", "Si -1.95 -1.88 1.94", "Si -3.07 1.29 0.00", "Si -1.95 -1.88 -1.94", "Si 2.52 2.07 1.93", "Si 2.52 2.07 -1.93", "Si 3.64 -1.08 0.00", "Si 3.62 1.28 0.00"]}}, "notes_on_the_results": {"doubts": ["In r²SCAN the clean cell would itself take up charge at that Fermi level, so the neutral line isn't the true reference there."]}, "run_times": ["r²SCAN relaxation of the host alone in the dipole's cell, with a search for lower electronic states, in our DFT code (576 atoms): 521 s on 32 vCPUs (Intel Xeon).", "a search of a defect's sites and shapes, with the learned potential PET-OMat, 2 runs (576 atoms): 174 to 249 s each on 16 vCPUs (AMD EPYC).", "r²SCAN relaxation of the defect in the dipole's cell, with a search for lower electronic states, in our DFT code, 8 runs (577 atoms): 37 to 54 s each on one H100.", "relaxations with a learned potential, and not DFT, 9 runs (577 atoms): 5 to 20 s each on one shared H100.", "r²SCAN relaxation of the defect in the dipole's cell, with a search for lower electronic states, in our DFT code (577 atoms): 947 s on 32 vCPUs (AMD EPYC).", "HSE06 single point of the defect in the dipole's cell, with a search for lower electronic states, in our DFT code, 2 runs (577 atoms): 64 to 65 s each on one H100.", "HSE06 single point of the host alone in the dipole's cell, with a search for lower electronic states, in our DFT code (576 atoms): 46 s on one H200.", "r²SCAN relaxation of carriers that the clean core traps, in the dipole's cell, with a search for lower electronic states, in our DFT code, 2 runs (576 atoms): 480 to 506 s each on 32 vCPUs (AMD EPYC).", "dielectric-dependent r²SCAN hybrid single point of the defect in the dipole's cell, with a search for lower electronic states, in our DFT code (577 atoms): 80 s on one H100.", "dielectric-dependent r²SCAN hybrid single point of the host alone in the dipole's cell, with a search for lower electronic states, in our DFT code (576 atoms): 60 s on one H200.", "r²SCAN relaxation of the host alone in the perfect supercell, with a search for lower electronic states, in our DFT code (576 atoms): 321 s on 32 vCPUs (AMD EPYC).", "r²SCAN relaxation of the defect in the perfect supercell, with a search for lower electronic states, in our DFT code, 4 runs (577 atoms): 494 to 1,187 s each on 32 vCPUs (AMD EPYC).", "HSE06 single point of the defect in the perfect supercell, with a search for lower electronic states, in our DFT code (577 atoms): 60 s on one H200.", "HSE06 single point of the host alone in the perfect supercell, with a search for lower electronic states, in our DFT code (576 atoms): 47 s on one H100.", "dielectric-dependent r²SCAN hybrid single point of the defect in the perfect supercell, with a search for lower electronic states, in our DFT code (577 atoms): 72 s on one H200.", "dielectric-dependent r²SCAN hybrid single point of the host alone in the perfect supercell, with a search for lower electronic states, in our DFT code (576 atoms): 56 s on one H200."]}